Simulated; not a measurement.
{"formula": "Ni3P", "space_group": "I-4", "property": "relaxed structure and ground state", "method": {"name": "MS2", "program": "VASP 6.6.1", "in_general": "The crystal is relaxed with density functional theory in VASP, a plane-wave PAW code, using MS2, a meta-GGA functional, with spin. DFT starts from a learned potential's guess (PET-MAD or PET-OMat) where that lies near the starting structure, and from the starting structure too where the guess goes far. A few collinear magnetic orders are tried wherever a moment survives, and the relaxation keeps the starting symmetry unless such an order lowers it. All this is at 0 K, for perfectly ordered crystals, without zero-point energy, spin–orbit coupling, a Hubbard U or long-range dispersion forces. VASP gives the energies, forces and stresses, and our own optimiser moves the atoms and the cell, with the stress corrected for the finite cutoff. In our tests, runs on one structure settled in states up to 0.17 eV per atom apart, and volumes were up to 8% too small."}, "values": {"volume_Å3_per_atom": 10.54, "density_g_per_cm3": 8.15, "formation_energy_eV_per_atom": -0.335, "band_gap_eV": 0.0, "magnetic_order": "none"}, "structure": {"cell": {"a": 8.85, "c": 4.308}, "sites": [["Ni", "8g", 0.0319, 0.1346, 0.2279], ["Ni", "8g", 0.0765, 0.6112, 0.0097], ["Ni", "8g", 0.1695, 0.7201, 0.4931], ["P", "8g", 0.047, 0.2147, 0.7303]], "relaxed_in": "MS2", "starting_structure": "a measured one from the Crystallography Open Database", "before_relaxation": {"space_group": "I-4", "cell": {"a": 8.95, "c": 4.385}, "sites": [["Ni", "8g", 0.031, 0.1349, 0.222], ["Ni", "8g", 0.0783, 0.6132, 0.002], ["Ni", "8g", 0.1677, 0.7201, 0.5], ["P", "8g", 0.0458, 0.2131, 0.73]]}}, "measured": ["Measured at an unlisted temperature: a = 8.950 Å and c = 4.385 Å (Skála and Drábek, Mineralogical Magazine, 2003; COD 9011823). The relaxed volume is 3.9% smaller. In the measured cell, the relaxed fractional coordinates put every atom within 0.05 Å of its measured place."], "notes_on_the_results": {"notes": ["Relaxed Ni₃P: space group I-4, 16 atoms in the primitive cell, 10.54 Å³ per atom, 8.15 g/cm³", "Neighbours: Ni1 has 4 P at 2.26 to 2.32 Å and 7 Ni at 2.45 to 2.62 Å. Ni2 has 2 P at 2.19 and 2.24 Å and 12 Ni at 2.39 to 2.88 Å. Ni3 has 3 P (1 at 2.19, 1 at 2.25 and 1 at 2.31 Å) and 10 Ni at 2.44 to 2.79 Å. P has 9 Ni at 2.19 to 2.32 Å.", "Formation energy: −0.335 eV per atom, from ferromagnetic fcc Ni (space group Fm-3m) and black P (space group Cmce; measured enthalpies usually start from red P or else from white P, which lies higher).", "Magnetism: no moments. No lower state came from starting with parallel or opposed spins. The first, coarse run had moments, which died in the relaxation.", "Band gap (MS2): none, so it is a metal. The density of states at the Fermi level, averaged over about 0.1 eV, is 0.58 per eV per atom."]}, "run_times": {"this_calculation": ["VASP, MS2 single point, 3 runs (16 atoms, light settings): from 7.8 min (160 k-points) to 11 min (192 k-points) on 4 vCPUs (Intel Xeon), summing to 29 min.", "VASP, MS2 single point, 9 runs: from 9.6 min (16 atoms, 160 k-points, spin-polarised, light settings) to 2.1 h (32 atoms, 96 k-points, spin-polarised, light settings) on 16 vCPUs (AMD EPYC), summing to 5.8 h.", "The learned potential PET-OMat, finite-difference Hessian to precondition DFT's relaxation, 2 runs (16 atoms): 8 to 10 s each on 4 vCPUs (Intel Xeon).", "VASP, MS2 relaxation, 2 runs (16 atoms, 160 k-points, spin-polarised): 47 min (3 steps) and 54 min (4 steps) on 16 vCPUs.", "VASP, MS2 single point with band energies (16 atoms, 320 k-points, bands at 101 k-points): 28 min on 16 vCPUs (AMD EPYC).", "Together these used 130 vCPU-hours."]}}